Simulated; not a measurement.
{"formula": "Ti2SnO6", "space_group": "P-31m", "property": "point defect", "of": {"defect": "O vacancy"}, "method": {"name": "r²SCAN supercell at one k-point, searched from several starting structures in PBEsol, corrected for its size, and set against HSE06's band edges", "program": "VASP 6.6.1, with our DFT code for the band edges and the permittivity, and pydefect 0.10.1 for the correction", "known_error": "Seven anion vacancies' levels were 0.6 eV from measured ones on average; formation energies were 0.5 eV off for Schottky and Frenkel pairs, nearly all in halides, and a like calculation of neutral oxygen vacancies was 0.8 eV off."}, "notes": ["Charges from +2 to 0 were calculated, in a supercell of 72 atoms whose images lie 10.0 Å apart. There, at one mean-value k-point, away from Γ, VASP relaxed six defect structures with PBEsol, and then, with r²SCAN, the best at each charge that the defect held. A relaxation stops, often at its first step in the second functional, once it is predicted to gain under 4 meV more in the first or 8 meV in the second, and that gain is counted. One that runs out of steps may have up to 50 meV left. The size correction (after Kumagai and Oba) uses a static permittivity of 18 to 58 by axis.", "In such a compound of Ti, HSE06's gap may be too wide as well as too narrow, and the levels' depths err with it. The edges' error also passes into the formation energies of charged states, and of those with a shallow or localised carrier.", "The remaining notes are on the crystal's structure and ground state.", "The gap in r²SCAN is typically 20 to 30% too narrow, by our tests."], "caution": "Some of these results are doubtful; see the notes after them.", "values": {"host_band_gap_eV": 3.47, "stable_charges": [2, 0], "further_charges_may_be_stable": true, "transition_levels": [{"charges": "+2/0", "above_valence_band_eV": 2.69, "below_conduction_band_eV": 0.78}], "formation_energy_with_fermi_level_at_valence_band_top_eV": {"+2": -3.82, "+1": -0.99, "0": 1.56}, "formation_energy_with_fermi_level_in_mid_gap_eV": -0.34, "growth_for_these_energies": {"favours_the_defect": "most", "chemical_potentials_from_elements_at_0_K_eV": {"O": -2.8}, "in_equilibrium_with": ["the phases into which the crystal would decompose, in its place", "elemental Sn", "solid SnO₂ from the Materials Project"]}, "opposite_growth": {"chemical_potentials_from_elements_at_0_K_eV": {"O": -1.1}, "in_equilibrium_with": ["the phases into which the crystal would decompose, in its place", "O₂ gas at 1000 K and 1 bar"], "adds_to_formation_energy_eV": 1.7}, "capture_of_a_carrier": {"charge_before": 0, "captures": "hole", "zero_phonon_line_eV": 2.55, "relaxation_energy_eV": 1.12, "mean_phonon_energy_meV": 55, "huang_rhys_factor": 20.5, "classical_barrier_to_nonradiative_capture_eV": 0.46, "emission_peak_if_radiative_eV": 1.43, "emission_width_at_300_K_eV": 0.66}}, "structure": {"cell": {"a": 5.012, "c": 4.449}, "sites": [["Ti", "2c", "1/3", "2/3", 0], ["Sn", "1b", 0, 0, 0.5], ["O", "6k", 0.3435, 0, 0.2356]], "relaxed_in": "r²SCAN", "starting_structure": "a calculated one from the Alexandria database"}, "ground_state": {"method": "r²SCAN", "program": "our DFT code", "energy_above_hull_meV_per_atom": 45, "magnetic_order": "none"}, "notes_on_the_results": {"notes": ["Aligned by the mean electrostatic potential, HSE06's valence-band top lies 0.69 eV below r²SCAN's, and its conduction-band bottom 0.39 eV above r²SCAN's, whose gap is 2.39 eV with the supercell's settings. These values leave out spin–orbit coupling, which hardly changes the ground state's gap. Unless it is said below, a deep level stays put while those edges move, so its depth changes by that edge's shift.", "The level (+2/0) takes more than one electron at once (negative U), and there the charge +1 lies 0.14 eV higher.", "At a charge of +2, its 2 nearest Ti (at first 1.95 Å away) move about 0.3 Å outwards, and its nearest Sn (at first 2.09 Å away) moves about 0.25 Å outwards. At a charge of 0, its 2 nearest Ti (at first 1.95 Å away) move about 0.2 Å outwards, and its nearest Sn (at first 2.09 Å away) moves about 0.25 Å inwards.", "These energies put the crystal 45 meV per atom above its competing phases of other formulas, so it is taken as level with them, which narrows the chemical potentials' range or fixes them.", "At a charge of 0 the defect can capture a hole from the valence-band top, which frees 2.55 eV. The atoms then move, by 3.8 amu^½ Å in mass-weighted distance, and give 1.12 eV to phonons, so the emission peaks at 1.43 eV. Of that relaxation, 0.32 eV is the correction for the cell's size, mostly for the ions' polarisation beyond it. The motion and its forces are only those within the cell. By the forces that set off that motion, the phonons' mean energy is 55 meV, and so the Huang–Rhys factor is 20. That makes the band 0.58 eV wide at half its height in the cold, and 0.66 eV at 300 K. The two states' parabolas cross 0.46 eV up, which is the classical barrier to capture without light. Any error in HSE06's gap passes into these energies. This capture is at the level (+1/0), 2.55 eV above the valence-band top and 0.92 eV below the conduction-band bottom. That isn't among the levels above, since the state at a charge of +1 misses being stable by 0.14 eV where it comes nearest. In that state, with one unpaired electron and 36% of the atoms' spin on one Sn, its 2 nearest Ti (at first 1.95 Å away) move about 0.25 Å outwards, and its nearest Sn (at first 2.09 Å away) moves about 0.05 Å outwards. Stiff modes rule the phonons' mean energy, so the Huang–Rhys factor is a lower bound. The hole is taken from its band's edge, though by this method it first traps itself in this crystal, by 0.49 eV, which would lower the zero-phonon line by as much. In our tests in GaN, this method's emission peaks were 0.15 to 0.9 eV too low.", "No run was made at a negative charge, since the search stops where PBEsol shows no level of the defect's own for more electrons, so such a state isn't ruled out.", "O₂ is taken as no richer than at 1000 K and 1 bar, and all else is at 0 K. With the Fermi level less than 1.91 eV above the valence-band top its energy is below zero, so it would form until it had pushed the Fermi level back."]}, "run_times": {"this_property": ["Our DFT code, r²SCAN single point (9 atoms, 5×5×5 k-mesh): 5 s on 4 vCPUs (Intel Xeon 6975P-C).", "Our DFT code, HSE06 single point with band energies (9 atoms, 5×5×5 k-mesh, bands at 5 k-points): 22 s on 16 vCPUs (AMD EPYC).", "Our DFT code, r²SCAN single point with band energies (9 atoms, 252 k-points, bands at 4 k-points): 5 s on 4 vCPUs (Intel Xeon 6975P-C).", "Our DFT code, r²SCAN DFPT Γ-point phonons, permittivity and Born charges with their ground state (9 atoms, 150 k-points, further k-points of its own for the field's response): 42 s on 4 vCPUs (Intel Xeon 6975P-C).", "pydefect, finite-size charge corrections, 9 runs: 2 to 5 s each on 4 vCPUs (Intel Xeon), summing to 26 s.", "Its runs, timed or not, include those on the perfect crystal, and any on an element, but not those behind its hull of competing phases."]}}